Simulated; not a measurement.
{"step": "Si–Cl + H₂O → Si–OH + HCl", "site": "a dangling bond on Si, backed by three O", "place": "2.6 Å into the amorphous SiO₂ from interface 1, Si(001) under SiO₂", "stack": "SiO₂ on Si(001) (model 2)", "series": ["water at one passivated site (at H141, a dangling bond on Si, backed by three O) in a stack of SiO₂ on Si(001) (model 2), by the passivant", "the step X–Cl + H₂O → X–OH + HCl (X is the site's own atom), at the dangling bonds in a stack of SiO₂ on Si(001) (model 2)"], "model": "The clean cell has 257 atoms and is 12.2 × 12.2 Å in the plane. It repeats 18 Å of Si and 12 Å of amorphous SiO₂, with no vacuum. In the plane the Si has r²SCAN's lattice constant (a = 5.444 Å). The film is one small, fully bonded network of about 2.2 g/cm³, which stands in for the glass. The channel's atoms with one, two and three bonds to O number 5, 4 and 3 at interface 1, and 3, 4 and 5 at interface 2. The cell is one of 48 networks that were annealed by switching bonds under a model of springs, with six H atoms on chosen sorts of site. The learned potential PET-MAD relaxed the lowest, and r²SCAN chose among eight for a low energy, a clean gap, a small field in the channel and a usual density. The cell was aged until 47 anneals and pushes with PET-MAD proposed nothing that r²SCAN put 0.01 eV lower. r²SCAN then relaxed its atoms and its period. A real interface has many local structures, and this is only one.", "method": "Plane-wave PAW DFT in our DFT code, with waves that fade out about a cutoff of 510 eV and end at 561, the one k-point (¼, ¼, ¼) and 0.01 eV of Gaussian smearing. A model of springs sketched routes for this step, with its possible partners and the sides from which they meet. A learned potential followed those, and proposed 3 routes. The meta-GGA r²SCAN took a single point at each one's top, and relaxed the ends of each, with all atoms free in a fixed lattice. It ran a climbing-image nudged elastic band of five inner images on 2 of them, and the one with about the lowest top is given, with a preference for the named bonds and for low ends. The screened hybrid HSE06 then relaxed that route's ends and band again. The values in the double range-separated hybrid HISS are single points on HSE06's structures. The values in r²SCAN+rVV10 and the GGA RPBE are single points on r²SCAN's structures. The periodic images of each stage's fitted dipole are removed by this study's own model of layered dielectrics. Every functional's start, top and end were solved with a search for lower electronic states. This is one step at one site of one model, and another mechanism can be lower. The energies have no vibrations, tunnelling or temperature.", "known_errors": "Against 10 measured activation energies of H₂'s reaction with dangling bonds and of the H's loss, with zero-point terms, HSE06 was 0.35 eV off on average (16% of their size). That missed our marks, but beat predicting no change between like cases. The others' mean misses were: HISS 0.36 eV (17%), r²SCAN 0.39 eV (18%). At the Si and Ge of a channel, its barriers counted from H₂ in the gas were on average 0.33 eV too low (21%), and its energies to free an H atom 0.48 eV too high (18%). Some of the measured barriers count from H₂ dissolved in the oxide, which could move that first error by 0.1 eV (6%) either way. Those are all in Si, SiGe, SiC or SiO₂, and no other material's, passivant's or step's energy was checked. In 162 cases drawn at random, a wider search from another seed found a top over 0.1 eV lower in r²SCAN for 11, by up to 1.05 eV (65% of its barrier). In 124 cases, VASP's r²SCAN barrier on the same structures differed by 0.01 eV on average (0.9%). A site alone was relaxed once from the clean stack's structure, with no search for lower forms. ", "conventions": "The reaction energy is the end's less the start's. Each is this route's own local minimum, with the reactants or the products side by side, and their lowest form can lie well under it. Atoms keep their numbers in the clean stack, but for added ones and the site's own H, which follow those, and z runs across the layers. Each near atom is given in one periodic image, so a bond may cross the cell's edge. An IAO charge is an atom's charge in our DFT code's intrinsic atomic orbitals.", "bonds_in_HSE06": {"broken": ["Si140–Cl258", "O259–H261"], "formed": ["Si140–O259", "Cl258–H261"]}, "barrier_eV": {"HSE06": 1.07, "HISS": 1.07, "r²SCAN": 1.13, "r²SCAN+rVV10": 1.14, "RPBE": 1.25}, "reverse_barrier_eV": {"HSE06": 1.48, "HISS": 1.46, "r²SCAN": 1.55, "r²SCAN+rVV10": 1.55, "RPBE": 1.84}, "reaction_energy_eV": {"HSE06": -0.41, "HISS": -0.39, "r²SCAN": -0.42, "r²SCAN+rVV10": -0.41, "RPBE": -0.59}, "eV over the neutral passivated site alone and H₂O in the gas": {"start": {"HSE06": -0.08, "HISS": -0.13, "r²SCAN": -0.32, "r²SCAN+rVV10": -0.53, "RPBE": 0.26}, "top": {"HSE06": 0.99, "HISS": 0.95, "r²SCAN": 0.82, "r²SCAN+rVV10": 0.61, "RPBE": 1.51}, "end": {"HSE06": -0.49, "HISS": -0.51, "r²SCAN": -0.74, "r²SCAN+rVV10": -0.93, "RPBE": -0.33}}, "agreement_of_the_functionals": {"spread_of_the_barrier": "0.18 eV, or 17% of HSE06's barrier", "all_give_the_reaction_energy_one_sign": true}, "paths": {"HSE06": {"distance_along_it_angstrom": [0.0, 2.17, 4.51, 6.47, 8.95, 11.88, 13.85], "uncorrected_energy_eV": [0.0, 0.38, 0.91, 1.07, 0.98, -0.26, -0.41], "lengths_angstrom": {"Si140–Cl258": [2.0, 2.01, 2.08, 2.18, 2.3, 4.45, 4.89], "Si140–O259": [3.71, 2.89, 1.89, 1.82, 1.76, 1.61, 1.61], "Cl258–H261": [4.04, 2.86, 2.82, 2.42, 2.18, 1.28, 1.28], "O259–H261": [0.96, 0.96, 0.98, 0.97, 0.98, 2.46, 3.86]}}, "r²SCAN": {"distance_along_it_angstrom": [0.0, 2.09, 4.4, 6.52, 9.02, 11.62, 13.87], "uncorrected_energy_eV": [0.0, 0.37, 0.98, 1.14, 1.01, -0.2, -0.42], "lengths_angstrom": {"Si140–Cl258": [2.0, 2.01, 2.09, 2.2, 2.35, 4.22, 5.02], "Si140–O259": [3.65, 2.95, 1.9, 1.82, 1.75, 1.61, 1.61], "Cl258–H261": [3.93, 2.93, 2.79, 2.43, 2.17, 1.29, 1.28], "O259–H261": [0.96, 0.96, 0.98, 0.97, 0.99, 2.26, 3.9]}}}, "hydrogen's_vibrations_in_r²SCAN": {"moving_atoms_with_all_others_held": ["H261"], "harmonic_modes_per_cm": {"start": [324, 1147, 3714], "top": [481, 1144, 3515], "end": [279, 313, 2856]}, "note": "The top's unstable mode needs atoms that are held here, so it isn't among these, and the top's zero-point term keeps a mode too many.", "zero_point_energy_to_add_eV": {"barrier": {"H": -0.003, "D": -0.002}, "reverse_barrier": {"H": 0.105, "D": 0.074}, "reaction_energy": {"H": -0.108, "D": -0.076}}}, "rates": {"about": "Estimates as (kT/h) exp(−barrier/kT), with any zero-point term above, and with no entropy or tunnelling. They are for atoms that already lie as at that end, so the supply of a reactant isn't in them. A barrier under 0.15 eV has none, nor has a path with no top between its ends, or an end that is held or that lies over a dip. The isotope ratio is from the harmonic partition functions of the modes above. An error of 0.1 eV is a factor of 18 at 125 °C, and of 6 at 400 °C.", "forward at 125 °C": {"log10_per_second": {"HSE06": -0.6, "HISS": -0.6, "r²SCAN": -1.3, "r²SCAN+rVV10": -1.5, "RPBE": -2.9}, "spread_in_decades": 2.3, "rate_over_that_with_D_for_every_moving_H": 1.1}, "forward at 400 °C": {"log10_per_second": {"HSE06": 5.2, "HISS": 5.2, "r²SCAN": 4.7, "r²SCAN+rVV10": 4.6, "RPBE": 3.8}, "spread_in_decades": 1.4, "rate_over_that_with_D_for_every_moving_H": 1.1}, "reverse at 125 °C": {"log10_per_second": {"HSE06": -7.1, "HISS": -6.9, "r²SCAN": -8.0, "r²SCAN+rVV10": -8.0, "RPBE": -11.7}, "spread_in_decades": 4.8, "rate_over_that_with_D_for_every_moving_H": 0.5}, "reverse at 400 °C": {"log10_per_second": {"HSE06": 1.3, "HISS": 1.4, "r²SCAN": 0.8, "r²SCAN+rVV10": 0.8, "RPBE": -1.4}, "spread_in_decades": 2.8, "rate_over_that_with_D_for_every_moving_H": 0.7}}, "electrons_in_HSE06": {"gap of Si, eV": 1.13, "start": {"iao_charges": {"Cl258": -0.26, "O259": -0.78, "H260": 0.39, "H261": 0.4, "Si140": 1.66}, "localised orbitals over the valence edge of Si": [{"eV": -3.3, "spin": "both", "filling": 1.0, "largest_shares": {"O259": 0.36}}]}, "top": {"iao_charges": {"Cl258": -0.41, "O259": -0.63, "H260": 0.42, "H261": 0.42, "Si140": 1.67}}, "end": {"iao_charges": {"Cl258": -0.21, "O259": -0.84, "H260": 0.4, "H261": 0.23, "Si140": 1.83}}}, "ends_in_HSE06": {"start": [{"atom": "Cl258", "bonds_angstrom": {"Si140": 1.995}}, {"atom": "O259", "bonds_angstrom": {"H261": 0.959, "H260": 0.961}, "bond_angles_degrees": [103.8]}, {"atom": "H260", "bonds_angstrom": {"O259": 0.961}}, {"atom": "H261", "bonds_angstrom": {"O259": 0.959}}, {"atom": "Si140", "bonds_angstrom": {"O244": 1.587, "O200": 1.602, "O224": 1.608, "Cl258": 1.995}, "bond_angles_degrees": [107.0, 107.1, 108.3, 109.9, 111.1, 113.4]}], "end": [{"atom": "Cl258", "bonds_angstrom": {"H261": 1.281}}, {"atom": "O259", "bonds_angstrom": {"H260": 0.959, "Si140": 1.608}, "bond_angles_degrees": [121.3]}, {"atom": "H260", "bonds_angstrom": {"O259": 0.959}}, {"atom": "H261", "bonds_angstrom": {"Cl258": 1.281}}, {"atom": "Si140", "bonds_angstrom": {"O224": 1.605, "O244": 1.605, "O259": 1.608, "O200": 1.619}, "bond_angles_degrees": [107.4, 108.4, 109.0, 110.2, 110.3, 111.4]}]}, "near_atoms_in_HSE06_angstrom": {"start": {"H261": [-2.16, 2.28, -1.04], "O259": [-1.96, 2.05, -1.95], "H260": [-1.07, 2.36, -2.08], "O197": [-2.17, -0.47, -0.31], "Si140": [1.45, 0.61, -1.87], "O245": [-0.99, -0.65, 2.11], "Cl258": [1.16, 0.27, 0.07], "O192": [-1.73, 1.66, 1.1], "O244": [0.47, -0.35, -2.66], "O250": [1.49, -1.51, 2.32], "O204": [0.54, 2.06, 2.37], "O224": [1.15, 2.14, -2.24], "Si167": [-0.64, 2.76, 1.5], "Si158": [-0.02, -1.7, 2.83], "O210": [-0.13, 3.51, 0.15], "Si162": [-3.04, -0.82, -1.62], "H134": [0.27, -2.78, -2.11], "O220": [-2.14, -0.8, -2.95], "O200": [3.0, 0.32, -2.17], "Si146": [-0.76, -0.47, -3.72], "O194": [2.87, 0.65, 2.68], "O203": [-0.46, -3.18, 2.39], "Si130": [2.99, -0.96, 2.48], "O240": [3.96, -1.3, 1.23], "Si161": [2.19, 3.38, -2.43], "O219": [-4.35, 0.13, -1.78], "O209": [-0.87, 0.93, -4.48], "Si157": [3.87, -0.38, -3.35], "O216": [1.5, 5.34, 0.95], "O225": [4.24, -3.38, -1.66], "Si171": [5.47, -1.82, 0.94], "O179": [-1.84, 5.07, -2.59], "O255": [-1.45, 3.47, -4.62], "O221": [-3.89, 3.81, -3.65], "O222": [5.56, -3.39, 0.54], "Si170": [5.46, -4.13, -0.9]}, "top, those over 0.1 Å from the start": {"H261": [0.0, 0.0, 0.0], "O259": [0.53, 0.74, -0.34], "H260": [0.04, 1.56, -0.51], "O197": [-2.13, -0.38, -0.25], "Si140": [1.56, 0.3, -1.77], "Cl258": [1.71, -1.58, -0.67], "O192": [-1.8, 1.7, 1.23], "O244": [0.62, -0.33, -2.91], "O224": [1.34, 1.93, -2.1], "O210": [-0.19, 3.42, 0.13], "H134": [-0.1, -2.77, -2.21], "O220": [-2.02, -0.71, -2.84], "O200": [3.15, 0.3, -2.12], "Si161": [2.23, 3.22, -2.39], "O209": [-1.01, 0.96, -4.47], "Si157": [3.97, -0.37, -3.33], "O216": [1.44, 5.25, 0.94], "O221": [-3.84, 3.7, -3.7]}, "end, those over 0.1 Å from the start": {"H261": [2.72, -2.99, 0.21], "O259": [1.13, 0.52, -0.07], "H260": [1.06, -0.31, 0.4], "O197": [-2.2, -0.36, -0.37], "Si140": [1.38, 0.57, -1.66], "Cl258": [1.83, -3.91, 0.26], "O244": [0.36, -0.38, -2.44], "O250": [1.43, -1.37, 2.18], "O220": [-2.2, -0.68, -2.99], "O200": [2.91, 0.15, -2.0], "O209": [-0.75, 0.95, -4.41], "Si157": [3.77, -0.39, -3.25]}}, "other_routes_in_r²SCAN": ["Its top lies 0.10 eV over the given one's."], "run_times": ["r²SCAN relaxation in our DFT code (257 atoms): 65 s on 16 vCPUs (AMD EPYC).", "r²SCAN single point with a search for lower states in our DFT code, 5 runs (257 to 260 atoms): 113 to 273 s each on 16 vCPUs (AMD EPYC, Intel Xeon, Intel Xeon 6975P-C).", "sketches of the reaction's routes from a model of springs: 4 s on 2 vCPUs (AMD EPYC).", "searches for saddles and their ends with a learned potential, and not DFT (260 atoms): 74 s on one shared H100.", "r²SCAN single point in our DFT code, 3 runs (260 atoms): 32 to 90 s each on 16 vCPUs (AMD EPYC, Intel Xeon).", "r²SCAN relaxation of a reaction's end in our DFT code, 7 runs (257 to 260 atoms): 98 to 400 s each on 16 vCPUs (AMD EPYC, Intel Xeon).", "r²SCAN elastic band in our DFT code, 2 runs (260 atoms): 1,385 to 1,876 s each on 16 vCPUs (AMD EPYC, AMD EPYC 9755).", "HSE06 relaxation in our DFT code (257 atoms): 22 s on one H200.", "HSE06 single point with a search for lower states in our DFT code (257 atoms): 37 s on one H200.", "HSE06 relaxation of a reaction's end in our DFT code, 2 runs (260 atoms): 321 to 396 s each on 16 vCPUs (AMD EPYC, Intel Xeon 6975P-C).", "HSE06 elastic band in our DFT code (260 atoms): 4,037 s on 32 vCPUs (Intel Xeon).", "HSE06 single point with a search for lower states in our DFT code, 3 runs (260 atoms): 606 to 1,378 s each on 32 vCPUs (AMD EPYC, Intel Xeon).", "HSE06 relaxation of a reaction's end in our DFT code (257 atoms): 18 s on one H100.", "HSE06 single point with a search for lower states in our DFT code (257 atoms): 36 s on one H100.", "HISS single point with a search for lower states in our DFT code, 3 runs (260 atoms): 522 to 1,003 s each on 32 vCPUs (AMD EPYC, Intel Xeon).", "HISS single point with a search for lower states in our DFT code (257 atoms): 46 s on one H200.", "HISS single point with a search for lower states in our DFT code (257 atoms): 51 s on one H100.", "RPBE single point with a search for lower states in our DFT code, 5 runs (257 to 260 atoms): 73 to 289 s each on 16 vCPUs (AMD EPYC, Intel Xeon).", "r²SCAN+rVV10 single point with a search for lower states in our DFT code, 5 runs (257 to 260 atoms): 157 to 298 s each on 16 vCPUs (AMD EPYC, AMD EPYC 9755, Intel Xeon, Intel Xeon 6975P-C).", "r²SCAN displacements of hydrogen in our DFT code, 3 runs (260 atoms): 119 to 195 s each on 16 vCPUs (AMD EPYC)."]}